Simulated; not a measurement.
{"subject": "A step of wet etching: the Al–N bond of Al(NH₂)₂(NH₃)–NHAl(NH₂)₂(NH₃), attacked in water by HF₂⁻, with 3 further water molecules", "context": "The cluster is a free molecule that stands for one site of AlN, with no lattice to hold it. A metal starts with at most four neighbours here, fewer than it has in many solids, and so may react far more easily than its film. Its levels include its uptake of water, which is taken to be fast, so they aren't like for like with a nonmetal's. It can take up only the case's own few waters, which it shares with any second metal, so it may still have too few. The etchant is met in buffered and dilute HF. Clusters and etchants are crossed systematically, so this needn't be a workable etch, and one step's rate isn't a film's etch rate.", "cluster_smiles": "[NH2][Al]([NH2])(<-[NH3])[NH:2][Al:1]([NH2])([NH2])<-[NH3]", "etchant_smiles": "[F-:3].F", "numbered_atoms": "1 is the centre, 2 leaves it, and 3 or an atom like it attacks. Protons on N, O, S and halogens are free to move, so the names are of the starting forms.", "total_charge": -1, "method": {"search": "A learned potential (OrbMol-v2), with a correction for the solvent that we fitted to DFT, searched at random for the complexes, intermediates and saddles, with protons passing directly or by way of the other molecules. It kept only paths on which the named etchant breaks the named bond, though a water may bind the centre too, and which leave the cluster's other bonds whole. So an attack by another of the molecules, on another bond or on a capping group may be faster. It also left out structures with a further bridge to a metal, which can be much lower. Most of that search ran on a quicker network that we taught to copy the potential, which then refined the lowest. A second search tried more of the waters on each metal, and other ways of sharing them and their protons, at the minima and saddles of the likelier paths, and a third did so again at those that then seemed to decide the barrier. DFT converged those that seemed clearly lower, and ωB97M-V chose among them. B3LYP-D4 binds each of a metal's ligands about 10 kJ/mol more weakly than ωB97M-V. That, and its liking for H₃O⁺, were then allowed for in choosing those forms, the paths and the side wells. All structures are closed shells, so no path by way of radicals, or of the solid's own electrons and holes, was searched.", "structures_and_vibrations": "B3LYP-D4 in PySCF, in a C-PCM continuum of water with SMD's radii (but at least 2 Å for metals), then converged the lowest candidates, followed each saddle downhill to both its ends by relaxations in short steps, and gave the vibrations, by differences of its forces. Its basis is def2-SVP on H to F, and def2-TZVP on heavier atoms without the main groups' f functions, with diffuse functions on N, chalcogens and halogens. Every structure, vibration and energy here is from DFT or beyond. ", "energies": "Final energies are single points by PySCF, in the def2-TZVPD basis with density fitting, in SMD's continuum of water at 25 °C, with SMD18's radii for Br and I and at least 2 Å for each metal. Elements past Kr have def2's scalar-relativistic core potentials, and there is no other relativity, no spin–orbit coupling and no counterpoise correction. The second continuum is C-PCM, with 1.2 times the van der Waals radii (1.32 Å for H, and at least 2.4 Å for metals) and no surface tensions. The values in a vacuum are on the same structures. There most ions with two or more negative charges don't bind their last electrons, which only the basis holds in. CCSD(T) is a composite estimate of its basis limit in a vacuum, with ωB97M-V's solvation energy added: Hartree–Fock in quadruple zeta, MP2's correlation extrapolated from triple and quadruple zeta (both by PySCF), and Psi4's DLPNO-CCSD(T) less its local MP2 in triple zeta, with its normal cut-offs, but for a tight one on pairs and looser ones on triples. The bases are jun-cc-pV(n+d)Z for H, B to F and Al to Cl, cc-pwCVnZ for the d block, and aug-cc-pwCVnZ less its highest diffuse shell for the heavier p block, with core potentials from Cu on. The d block's outer cores and the heavier p block's d shells are correlated, and other cores are frozen. On 14 small reactions of ours, the local approximation was 0.014 eV (0.6% of their mean size) from canonical CCSD(T) on average, and at most 0.04 eV (3%), and bound every complex a little too weakly.", "charges_and_bond_orders": "Charges, Wiberg's bond orders (both in intrinsic atomic orbitals) and frontier levels are ωB97M-V's in SMD. Atoms are numbered by their lines in that point's own structure, and angles are in degrees.", "free_energies": "A free energy adds to each method's energy the zero-point and thermal terms of a rigid rotor and harmonic oscillator, with Grimme's free-rotor entropy for soft modes, at 1 mol/L. Each state is the lowest arrangement that was found for it, with no symmetry number or entropy of conformers, so values are for one bond. Changes of conformer and of hydrogen bonds, the moves of protons away from an intermediate's centre or within the reactants' and products' complexes, and a metal's uptake of water are all taken to be fast.", "barriers_and_rates": "The barrier is the largest rise in free energy along the path, from the separate reactants, their complex, or any intermediate that is reached before that rise's top. B3LYP-D4, with estimated thermal terms, judges which minima off the path are so reached. But where such a minimum seemed deep enough to raise the barrier, and its way in lay within about 30 kJ/mol of that top, ωB97M-V at 25 °C settles it for all methods. Every method's barrier is along the path that is lowest by ωB97M-V, which needn't be its own lowest. Rates are Eyring's, with no tunnelling or recrossing. The continuum is that of pure water at 25 °C at every temperature, which is a rough stand-in for a hot or concentrated bath, and its own entropy is counted in the energy. Bringing molecules together costs a gas's entropy here, so a barrier from the separate reactants probably grows too fast with temperature, by roughly 15 kJ/mol in 100 K, and these rates give no reliable activation energy."}, "known_errors": "These calculations missed their check against measurements, in every method. On 31 measured rates of molecules in water, ωB97M-V's barriers are 13 kJ/mol (17%) off on average, which is over a hundredfold in rate. It orders 49 of 53 clearly different pairs of molecules' rates rightly, but its differences are about as far off as the measured ones are large. Against 19 etch rates of Si, Ge and their compounds, each taken as one site's barrier, it's 27 kJ/mol (30%) off, and orders only 16 of 21 clear pairs rightly, so it doesn't predict selectivities. Its 22 activation energies are 30 kJ/mol (51%) too low on average. No molecule tested an oxidation, fluoride's attack on Si, or any bond of Si or Ge but Si–O, and nothing tested HfO₂, ZrO₂, a low-k film or any III–V compound but AlN. For metals, ωB97M-V's barriers are 15 kJ/mol (29%) too low on average for eight exchanges on dissolved Al and Ga. Against nine etch rates of metals' oxides they are 44 (54%) too low, and order only 8 of 14 clear pairs rightly. In our own tests, three new searches in place of the one, with an earlier and less thorough way of following them up, moved 102 barriers by 4 kJ/mol (6%) on average, 13 of them by over 10, and by at most 26. Converging and vibrating the structures again in a triple-zeta basis on every atom moved 21 smaller cases' barriers by 1.2 kJ/mol (1.4%) on average, and by at most 4. The forces leave out the grid's response. Adding it, on a finer grid, moved 34 structures' free energies by 0.3 kJ/mol on average (0.4% of a typical barrier), and by at most 3.", "separate_reactants": {"about": "The zero of every level is the cluster alone at 1 mol/L, and the etchant together with its waters at 1 mol/L, each in the continuum. The cluster's form has NH₂(Al) and NH₂(Al)(Al) in place of the named form's NH(Al)(Al) and NH₃(Al), since none was found that is clearly lower by ωB97M-V. Its metal has taken up no more water there, so the other levels include any that it then binds. The etchant's waters are arranged as in a further search, for forms with fewer hydrogen bonds, whose softer vibrations lower the free energy. ", "cluster": {"centre": "Al6", "centre's_charge": 1.43, "centre's_neighbours": [{"atoms": "Al6–N5", "group": "NH₂(Al), which leaves", "length_ang": 1.919, "bond_order": 0.46, "charge": -1.05, "hydrogen_bonds_accepted": 0}, {"atoms": "Al6–N7", "group": "NH₂", "length_ang": 1.812, "bond_order": 0.75, "charge": -1.11, "hydrogen_bonds_accepted": 0, "angle_from_the_leaving_atom": 119}, {"atoms": "Al6–N8", "group": "NH₂", "length_ang": 1.807, "bond_order": 0.75, "charge": -1.11, "hydrogen_bonds_accepted": 0, "angle_from_the_leaving_atom": 107}, {"atoms": "Al6–N9", "group": "NH₃", "length_ang": 1.961, "bond_order": 0.4, "charge": -0.84, "hydrogen_bonds_accepted": 0, "angle_from_the_leaving_atom": 98}], "highest_filled_eV": -8.547, "lowest_empty_eV": 0.521}, "etchant_with_its_waters": {"molecules": "HF₂⁻ + 3 H₂O", "highest_filled_eV": -11.33, "imaginary_modes_counted_as_real_per_cm": ["52i"]}}, "mechanism": "binding first: the metal takes a new group, beside its waters or in place of one, and the bond breaks afterwards", "lowest_path_found": [{"point": "the reactants' complex", "molecules": "Al₂H₂₂N₇O₃⁺ + 2 F⁻", "free_energy_at_25_C_kJ_per_mol": {"ωB97M-V": -191.3, "PBE0-D3(BJ)": -182.0, "r²SCAN-D4": -199.1, "LC-ωPBE-D3(BJ)": -196.9, "ωB97M-V in C-PCM": -172.7}, "energy_without_thermal_terms_by_ωB97M-V_kJ_per_mol": -318.2, "centre": "Al6", "centre's_charge": 1.39, "centre's_neighbours": [{"atoms": "Al6–N5", "group": "NH₂(Al), which leaves", "length_ang": 1.934, "bond_order": 0.47, "charge": -1.01, "hydrogen_bonds_accepted": 0}, {"atoms": "Al6–N7", "group": "NH₃", "length_ang": 2.082, "bond_order": 0.35, "charge": -0.81, "hydrogen_bonds_accepted": 0, "angle_from_the_leaving_atom": 89}, {"atoms": "Al6–N8", "group": "NH₃", "length_ang": 2.071, "bond_order": 0.34, "charge": -0.81, "hydrogen_bonds_accepted": 0, "angle_from_the_leaving_atom": 87}, {"atoms": "Al6–N9", "group": "NH₂", "length_ang": 1.851, "bond_order": 0.64, "charge": -1.09, "hydrogen_bonds_accepted": 1, "angle_from_the_leaving_atom": 121}, {"atoms": "Al6–O14", "group": "OH", "length_ang": 1.8, "bond_order": 0.61, "charge": -0.99, "hydrogen_bonds_accepted": 0, "angle_from_the_leaving_atom": 115}]}, {"point": "saddle 1", "what": "Between the two ends of its descents, Al6–F11 forms.", "unstable_mode_per_cm": "116i", "that_mode_mostly_changes": ["Al6–F11"], "free_energy_at_25_C_kJ_per_mol": {"ωB97M-V": -165.4, "PBE0-D3(BJ)": -144.2, "r²SCAN-D4": -169.9, "LC-ωPBE-D3(BJ)": -163.6, "ωB97M-V in C-PCM": -138.4}, "energy_without_thermal_terms_by_ωB97M-V_kJ_per_mol": -291.9, "centre": "Al6", "centre's_charge": 1.36, "centre's_neighbours": [{"atoms": "Al6–N5", "group": "NH₂(Al), which leaves", "length_ang": 1.976, "bond_order": 0.45, "charge": -1.0, "hydrogen_bonds_accepted": 0}, {"atoms": "Al6–N7", "group": "NH₃", "length_ang": 2.085, "bond_order": 0.33, "charge": -0.8, "hydrogen_bonds_accepted": 0, "angle_from_the_leaving_atom": 160}, {"atoms": "Al6–N8", "group": "NH₃", "length_ang": 2.052, "bond_order": 0.36, "charge": -0.81, "hydrogen_bonds_accepted": 0, "angle_from_the_leaving_atom": 90}, {"atoms": "Al6–N9", "group": "NH₂", "length_ang": 1.878, "bond_order": 0.66, "charge": -1.1, "hydrogen_bonds_accepted": 0, "angle_from_the_leaving_atom": 94}, {"atoms": "Al6–F11", "group": "F", "length_ang": 2.64, "bond_order": 0.13, "charge": -0.77, "hydrogen_bonds_accepted": 2, "angle_from_the_leaving_atom": 91}, {"atoms": "Al6–O14", "group": "OH", "length_ang": 1.834, "bond_order": 0.55, "charge": -1.02, "hydrogen_bonds_accepted": 0, "angle_from_the_leaving_atom": 101}]}, {"point": "intermediate 1", "what": "an intermediate with the bond whole, and a new group other than water on the metal", "molecules": "Al₂H₂₂N₇O₃F + F⁻", "free_energy_at_25_C_kJ_per_mol": {"ωB97M-V": -205.1, "PBE0-D3(BJ)": -182.6, "r²SCAN-D4": -210.6, "LC-ωPBE-D3(BJ)": -199.2, "ωB97M-V in C-PCM": -177.8}, "energy_without_thermal_terms_by_ωB97M-V_kJ_per_mol": -325.1, "centre": "Al6", "centre's_charge": 1.38, "centre's_neighbours": [{"atoms": "Al6–N5", "group": "NH₂(Al), which leaves", "length_ang": 2.017, "bond_order": 0.41, "charge": -1.0, "hydrogen_bonds_accepted": 0}, {"atoms": "Al6–N7", "group": "NH₃", "length_ang": 2.179, "bond_order": 0.29, "charge": -0.78, "hydrogen_bonds_accepted": 0, "angle_from_the_leaving_atom": 174}, {"atoms": "Al6–N8", "group": "NH₃", "length_ang": 2.115, "bond_order": 0.33, "charge": -0.8, "hydrogen_bonds_accepted": 0, "angle_from_the_leaving_atom": 89}, {"atoms": "Al6–N9", "group": "NH₂", "length_ang": 1.937, "bond_order": 0.53, "charge": -1.08, "hydrogen_bonds_accepted": 1, "angle_from_the_leaving_atom": 94}, {"atoms": "Al6–F11", "group": "F", "length_ang": 1.851, "bond_order": 0.39, "charge": -0.69, "hydrogen_bonds_accepted": 1, "angle_from_the_leaving_atom": 97}, {"atoms": "Al6–O14", "group": "OH", "length_ang": 1.894, "bond_order": 0.49, "charge": -1.04, "hydrogen_bonds_accepted": 0, "angle_from_the_leaving_atom": 93}]}, {"point": "saddle 2", "what": "Between the two ends of its descents, Al6–N5 breaks.", "unstable_mode_per_cm": "109i", "that_mode_mostly_changes": ["N5–Al6"], "free_energy_at_25_C_kJ_per_mol": {"ωB97M-V": -161.4, "PBE0-D3(BJ)": -135.7, "r²SCAN-D4": -165.3, "LC-ωPBE-D3(BJ)": -151.0, "ωB97M-V in C-PCM": -132.8}, "energy_without_thermal_terms_by_ωB97M-V_kJ_per_mol": -278.6, "centre": "Al6", "centre's_charge": 1.4, "centre's_neighbours": [{"atoms": "Al6–N5", "group": "NH₂(Al), which leaves", "length_ang": 3.056, "bond_order": 0.12, "charge": -1.05, "hydrogen_bonds_accepted": 0}, {"atoms": "Al6–N7", "group": "NH₂", "length_ang": 1.861, "bond_order": 0.66, "charge": -1.13, "hydrogen_bonds_accepted": 0, "angle_from_the_leaving_atom": 173}, {"atoms": "Al6–N8", "group": "NH₃", "length_ang": 2.043, "bond_order": 0.33, "charge": -0.8, "hydrogen_bonds_accepted": 0, "angle_from_the_leaving_atom": 71}, {"atoms": "Al6–N9", "group": "NH₃", "length_ang": 2.055, "bond_order": 0.36, "charge": -0.81, "hydrogen_bonds_accepted": 0, "angle_from_the_leaving_atom": 84}, {"atoms": "Al6–F11", "group": "F", "length_ang": 1.805, "bond_order": 0.44, "charge": -0.66, "hydrogen_bonds_accepted": 2, "angle_from_the_leaving_atom": 78}, {"atoms": "Al6–O14", "group": "OH", "length_ang": 1.83, "bond_order": 0.55, "charge": -1.01, "hydrogen_bonds_accepted": 0, "angle_from_the_leaving_atom": 80}]}, {"point": "the products' complex", "molecules": "AlH₁₁N₃O₂F + AlH₁₁N₄O + F⁻", "free_energy_at_25_C_kJ_per_mol": {"ωB97M-V": -223.5, "PBE0-D3(BJ)": -200.6, "r²SCAN-D4": -231.8, "LC-ωPBE-D3(BJ)": -214.6, "ωB97M-V in C-PCM": -197.1}, "energy_without_thermal_terms_by_ωB97M-V_kJ_per_mol": -341.5, "centre": "Al6", "centre's_charge": 1.41, "centre's_neighbours": [{"atoms": "Al6–N5", "group": "NH₂(Al), which leaves", "length_ang": 6.625, "bond_order": 0, "charge": -1.11, "hydrogen_bonds_accepted": 0}, {"atoms": "Al6–N7", "group": "NH₃", "length_ang": 2.057, "bond_order": 0.35, "charge": -0.81, "hydrogen_bonds_accepted": 0}, {"atoms": "Al6–N8", "group": "NH₃", "length_ang": 2.117, "bond_order": 0.32, "charge": -0.81, "hydrogen_bonds_accepted": 0}, {"atoms": "Al6–N9", "group": "NH₃", "length_ang": 2.107, "bond_order": 0.31, "charge": -0.79, "hydrogen_bonds_accepted": 0}, {"atoms": "Al6–F11", "group": "F", "length_ang": 1.832, "bond_order": 0.42, "charge": -0.73, "hydrogen_bonds_accepted": 0}, {"atoms": "Al6–O12", "group": "OH", "length_ang": 1.863, "bond_order": 0.51, "charge": -1.03, "hydrogen_bonds_accepted": 0}, {"atoms": "Al6–O14", "group": "OH", "length_ang": 1.845, "bond_order": 0.51, "charge": -1.05, "hydrogen_bonds_accepted": 0}]}], "barrier": {"at_25_C_kJ_per_mol": {"ωB97M-V": 43.7, "PBE0-D3(BJ)": 46.9, "r²SCAN-D4": 45.3, "LC-ωPBE-D3(BJ)": 48.3, "ωB97M-V in C-PCM": 44.9}, "range_over_the_methods_kJ_per_mol": 4.6, "that_range_as_percent_of_ωB97M-V's_barrier": 11, "by_ωB97M-V_it_runs": "from intermediate 1 to saddle 2", "its_parts_by_ωB97M-V_kJ_per_mol": {"energy_in_a_vacuum": 56.8, "the_continuum": -10.3, "zero_point_energy": -3.5, "thermal_enthalpy": -0.5, "minus_T_times_entropy": 1.2}, "the_same_rise_by_the_structures'_B3LYP-D4_kJ_per_mol": 47.4}, "rates": [{"celsius": 25, "barrier_by_ωB97M-V_kJ_per_mol": 43.7, "log10_of_the_rate_per_second_with_1_mol_per_L_of_etchant": {"ωB97M-V": 5.1, "PBE0-D3(BJ)": 4.6, "r²SCAN-D4": 4.9, "LC-ωPBE-D3(BJ)": 4.3, "ωB97M-V in C-PCM": 4.9}}, {"celsius": 80, "barrier_by_ωB97M-V_kJ_per_mol": 43.6, "log10_of_the_rate_per_second_with_1_mol_per_L_of_etchant": {"ωB97M-V": 6.4, "PBE0-D3(BJ)": 5.9, "r²SCAN-D4": 6.2, "LC-ωPBE-D3(BJ)": 5.7, "ωB97M-V in C-PCM": 6.2}}], "ways_into_side_wells": [{"from": "the reactants' complex", "to": "an intermediate with the bond whole, and a new group other than water on the metal", "point": "saddle 3", "what": "Between the two ends of its descents, Al6–F11 forms.", "unstable_mode_per_cm": "88i", "that_mode_mostly_changes": ["Al6–F11"], "free_energy_at_25_C_kJ_per_mol": {"ωB97M-V": -126.6, "PBE0-D3(BJ)": -114.1, "r²SCAN-D4": -136.2, "LC-ωPBE-D3(BJ)": -129.8, "ωB97M-V in C-PCM": -100.9}, "energy_without_thermal_terms_by_ωB97M-V_kJ_per_mol": -252.0, "centre": "Al6", "centre's_charge": 1.42, "centre's_neighbours": [{"atoms": "Al6–N5", "group": "NH₂(Al), which leaves", "length_ang": 1.927, "bond_order": 0.49, "charge": -1.01, "hydrogen_bonds_accepted": 0}, {"atoms": "Al6–N7", "group": "NH₃", "length_ang": 2.022, "bond_order": 0.38, "charge": -0.82, "hydrogen_bonds_accepted": 0, "angle_from_the_leaving_atom": 147}, {"atoms": "Al6–N8", "group": "NH₃", "length_ang": 2.037, "bond_order": 0.36, "charge": -0.82, "hydrogen_bonds_accepted": 0, "angle_from_the_leaving_atom": 87}, {"atoms": "Al6–N9", "group": "NH₃", "length_ang": 2.045, "bond_order": 0.36, "charge": -0.83, "hydrogen_bonds_accepted": 0, "angle_from_the_leaving_atom": 90}, {"atoms": "Al6–F11", "group": "F", "length_ang": 2.901, "bond_order": 0.1, "charge": -0.85, "hydrogen_bonds_accepted": 1, "angle_from_the_leaving_atom": 86}, {"atoms": "Al6–O14", "group": "OH", "length_ang": 1.766, "bond_order": 0.65, "charge": -1.07, "hydrogen_bonds_accepted": 0, "angle_from_the_leaving_atom": 109}]}], "net_reaction": {"about": "That bond's reaction with the neutral reagent, between separate molecules in the continuum with no explicit water, each at 1 mol/L but for water, which is pure. The form of [NH2][Al]([NH2])(<-[NH3])[NH][Al]([NH2])([NH2])<-[NH3] that is used has NH₂(Al) and NH₂(Al)(Al) in place of the named form's NH(Al)(Al) and NH₃(Al), since none was found that is clearly lower by ωB97M-V. Against eight measured equilibria, ωB97M-V's net reactions are 28 kJ/mol (109%) too favourable for the four in which HF replaces a borate's OH, and 6 (47%) off on average for the rest. Against the NBS tables (Wagman et al., J. Phys. Chem. Ref. Data 11, Suppl. 2, 1982), ωB97M-V in SMD hydrates a lone HF 14 kJ/mol (43%) too weakly, and a water 4 kJ/mol (16%) too strongly, which by itself makes the side with HF too high.", "smiles": "F + [NH2][Al]([NH2])(<-[NH3])[NH][Al]([NH2])([NH2])<-[NH3] >> [NH2][Al]([NH2])(<-[NH3])[F] + [NH2][Al]([NH2])([NH2])<-[NH3]", "free_energy_at_25_C_kJ_per_mol": {"ωB97M-V": -115.7, "PBE0-D3(BJ)": -105.7, "r²SCAN-D4": -115.0, "LC-ωPBE-D3(BJ)": -110.7, "CCSD(T)": -118.2, "ωB97M-V in C-PCM": -116.4}, "energy_without_thermal_terms_by_ωB97M-V_kJ_per_mol": -98.3}, "other_saddles_or_held_points": {"about": "These are the structures' own B3LYP-D4 energies, with no thermal terms, above the reactants' complex. None is on the paths above.", "list": [{"between": ["the products' complex", "an intermediate with the bond whole, and a new group other than water on the metal"], "is_a_saddle": true, "energy_kJ_per_mol": 57.2, "changing_bonds_ang": ["N–Al 3.34"]}]}, "starts_in_the_search": 11926, "series": ["M(NH₂)₂(NH₃)–NHM(NH₂)₂(NH₃), in which what changes is the element M", "Al(NH₂)₂(NH₃)–NHAl(NH₂)₂(NH₃) with each etchant"], "structures_ang": {"the separate cluster": ["N -0.288 0.144 -3.298", "Al -0.572 0.514 -1.523", "N -0.086 2.144 -0.761", "N -2.333 0.245 -1.113", "N 0.661 -0.712 -0.620", "Al 0.566 -0.879 1.289", "N 1.920 -1.716 2.155", "N -1.065 -1.556 1.669", "N 0.776 1.016 1.747", "H -0.807 0.620 -4.036", "H 0.639 -0.074 -3.661", "H 0.790 2.569 -1.072", "H -0.787 2.887 -0.780", "H -2.863 -0.549 -1.466", "H 1.614 -0.431 -0.881", "H -2.744 0.535 -0.227", "H 0.549 -1.642 -1.037", "H 2.840 -1.302 2.295", "H 2.007 -2.729 2.211", "H -1.889 -1.361 1.104", "H -1.352 -1.898 2.584", "H 0.412 1.588 0.933", "H 0.258 1.290 2.587", "H 1.750 1.297 1.901"], "the reactants' complex": ["N -1.366 -0.926 -0.305", "Al -0.192 -0.491 1.334", "N -1.504 1.106 1.648", "N -1.497 -1.666 2.477", "N 0.955 0.775 0.191", "Al 1.385 0.488 -1.672", "N -0.025 1.926 -2.199", "N 2.694 -0.982 -1.031", "N 0.486 -0.773 -2.686", "F -2.487 1.569 -0.987", "F -3.541 0.027 3.251", "O 0.845 -1.997 0.926", "O 0.725 -0.097 2.915", "O 2.768 1.461 -2.288", "H -0.769 -1.120 -1.130", "H -1.946 -0.116 -0.587", "H -2.304 0.833 2.252", "H -1.895 1.450 0.753", "H -1.002 -2.019 3.298", "H -0.169 1.969 -3.211", "H -2.320 -1.128 2.825", "H 1.836 0.788 0.711", "H 0.266 2.867 -1.920", "H -0.965 1.774 -1.766", "H 3.527 -0.619 -0.561", "H 2.158 -1.531 -0.330", "H -1.853 -2.489 1.987", "H -0.206 -0.529 -3.392", "H 0.895 -1.670 -2.943", "H -1.046 1.898 2.104", "H -1.989 -1.727 -0.186", "H 2.548 2.297 -2.719", "H 1.002 0.825 2.995", "H 0.589 1.721 0.319", "H 1.371 -2.274 1.687", "H 3.024 -1.619 -1.760"], "saddle 1": ["N 1.144 -1.115 -1.353", "Al -0.145 0.415 -1.867", "N -1.680 -0.890 -1.375", "N 1.582 1.579 -2.202", "N -0.051 1.037 0.066", "Al -0.371 0.190 1.823", "N -0.656 -1.283 3.270", "N 1.544 -0.549 1.798", "N -2.237 0.347 1.692", "F 3.205 0.496 -0.190", "F -0.432 -2.203 0.710", "O -1.301 1.832 -2.249", "O -0.088 -0.243 -3.626", "O 0.146 1.530 2.963", "H 0.708 -1.687 -0.611", "H 1.382 -1.730 -2.132", "H -1.896 -1.530 -2.141", "H -1.400 -1.455 -0.551", "H 2.317 1.316 -1.518", "H -0.725 -2.126 2.688", "H 1.407 2.580 -2.099", "H 0.868 1.474 0.168", "H 0.093 -1.427 3.950", "H -1.526 -1.189 3.799", "H 1.989 -0.485 2.716", "H 2.191 -0.108 1.111", "H 1.966 1.445 -3.139", "H -2.677 0.643 0.822", "H -2.892 -0.276 2.162", "H -2.549 -0.409 -1.140", "H 2.022 -0.726 -0.975", "H -0.595 2.105 3.195", "H -0.407 0.389 -4.283", "H -0.692 1.834 0.070", "H -1.733 1.757 -3.109", "H 1.488 -1.542 1.557"], "intermediate 1": ["N 0.956 -1.289 -1.467", "Al -0.089 0.422 -1.956", "N -1.866 -0.551 -1.495", "N 1.808 1.309 -2.254", "N 0.037 0.954 -0.025", "Al -0.391 -0.078 1.654", "N -0.626 -1.201 3.507", "N 1.683 -0.380 1.941", "N -2.305 0.027 1.377", "F 3.312 -0.145 -0.380", "F -0.351 -1.770 0.905", "O -0.984 2.025 -2.348", "O -0.119 -0.226 -3.721", "O -0.203 1.458 2.746", "H 0.481 -1.723 -0.663", "H 1.040 -1.976 -2.216", "H -2.140 -0.344 -0.503", "H -2.628 -0.246 -2.102", "H 2.497 0.900 -1.592", "H -0.848 -2.182 3.323", "H 1.791 2.319 -2.100", "H 0.946 1.393 0.135", "H 0.190 -1.195 4.124", "H -1.401 -0.820 4.055", "H 2.064 0.276 2.626", "H 2.260 -0.278 1.082", "H 2.166 1.166 -3.200", "H -2.865 -0.728 1.780", "H -2.766 0.891 1.672", "H -1.818 -1.568 -1.584", "H 1.905 -1.046 -1.137", "H -1.067 1.768 3.047", "H -0.628 0.320 -4.332", "H -0.608 1.745 0.048", "H -1.316 2.086 -3.252", "H 1.880 -1.315 2.303"], "saddle 2": ["N -1.371 1.149 2.595", "Al -0.356 1.942 0.925", "N 0.821 2.405 -0.773", "N 1.224 0.684 1.483", "N -1.131 0.513 -0.143", "Al 0.545 -1.576 -1.615", "N 1.407 -2.999 -2.448", "N -1.370 -2.265 -1.434", "N 0.816 -2.374 0.259", "F -0.270 -1.445 2.667", "F 1.792 -0.347 -1.177", "O 0.531 3.230 1.979", "O -1.674 3.238 0.540", "O -0.052 -0.593 -3.038", "H -1.104 0.153 2.715", "H -2.387 1.187 2.487", "H 1.594 3.046 -0.584", "H 0.268 2.827 -1.522", "H 1.954 1.134 2.037", "H -2.351 2.857 -0.034", "H 1.657 0.286 0.644", "H -2.030 0.194 0.227", "H 2.090 -3.583 -1.966", "H 1.701 -2.926 -3.421", "H -1.471 -3.200 -1.032", "H -1.862 -2.268 -2.330", "H 0.312 -1.979 1.082", "H 1.810 -2.318 0.497", "H 0.596 -3.374 0.248", "H 1.223 1.536 -1.144", "H -1.154 1.632 3.469", "H 0.025 4.052 1.992", "H 0.850 -0.111 2.024", "H -1.338 0.794 -1.103", "H 0.567 0.105 -3.286", "H -1.858 -1.605 -0.821"], "the products' complex": ["N -0.856 -1.116 -2.852", "Al -1.624 0.474 -1.702", "N -2.369 2.010 -0.469", "N -0.054 1.448 -1.985", "N -3.140 0.572 -2.758", "Al 1.701 -0.012 1.728", "N 1.745 -0.347 -0.302", "N 0.816 -1.921 1.958", "N 1.697 0.108 3.832", "F 0.088 -2.671 -0.679", "F 3.297 -0.899 1.868", "O 2.546 1.645 1.611", "O -1.657 -0.588 -0.238", "O 0.017 0.741 1.685", "H -0.187 -0.834 -3.573", "H -0.374 -1.777 -2.216", "H -1.714 2.210 0.293", "H -3.254 1.752 -0.026", "H 3.504 1.551 1.677", "H -1.106 -1.393 -0.328", "H 0.003 2.433 -1.726", "H -3.296 0.044 -3.613", "H 2.704 -0.349 -0.653", "H 1.216 0.367 -0.841", "H 0.521 -2.315 1.046", "H -0.017 -1.900 2.549", "H 2.651 0.163 4.198", "H 1.247 -0.672 4.316", "H 1.215 0.955 4.143", "H -2.532 2.893 -0.959", "H 1.320 -1.250 -0.561", "H -1.585 -1.650 -3.330", "H 0.471 1.337 -2.853", "H -3.866 1.281 -2.677", "H -0.587 0.302 1.053", "H 1.461 -2.592 2.381"], "saddle 3": ["N 0.513 -1.323 -2.328", "Al -0.112 0.613 -1.744", "N -1.905 -0.110 -1.452", "N 1.925 1.171 -2.214", "N 0.697 0.179 0.111", "Al -0.416 -0.434 1.561", "N -0.781 -0.419 3.550", "N -1.200 1.446 1.595", "N 0.947 -1.895 1.995", "F 2.130 -2.496 -0.379", "F 1.164 1.339 3.226", "O -0.465 2.337 -1.054", "O -0.395 1.088 -3.562", "O -1.719 -1.424 0.897", "H 1.120 -1.811 -1.637", "H -0.297 -1.926 -2.485", "H 0.532 -2.710 2.455", "H -2.617 0.615 -1.334", "H 2.638 0.483 -1.960", "H -0.651 -1.294 4.060", "H 2.180 2.038 -1.736", "H 1.456 -0.489 -0.044", "H -0.040 0.259 3.833", "H -1.689 -0.039 3.829", "H -2.159 1.552 1.933", "H -1.125 1.881 0.656", "H 2.031 1.349 -3.215", "H 1.698 -1.572 2.612", "H 1.409 -2.226 1.113", "H -2.248 -0.690 -2.222", "H 1.021 -1.305 -3.215", "H -1.894 -1.020 -0.021", "H -1.328 0.971 -3.779", "H 1.165 1.042 0.395", "H -1.006 2.851 -1.666", "H -0.579 1.968 2.226"]}, "run_times": ["search by a learned potential (OrbMol-v2) plus a model of solvation (36 atoms): 897 s on 32 vCPUs (AMD EPYC).", "convergence of saddles, with the descents to their ends, by B3LYP-D4 in C-PCM water, in PySCF, 9 runs (36 atoms): 630 to 1,955 s each on 16 vCPUs (AMD EPYC, Intel Xeon).", "relaxation of the lowest candidates by B3LYP-D4 in C-PCM water, in PySCF, 7 runs (36 atoms): 151 to 694 s each on 16 vCPUs (AMD EPYC, Intel Xeon).", "search by a learned potential (OrbMol-v2) plus a model of solvation, 9 runs (12 to 36 atoms): 32 to 1,776 s each on 16 vCPUs (AMD EPYC, Intel Xeon).", "vibrations by B3LYP-D4 in C-PCM water, in PySCF, 8 runs (36 atoms): 1,084 to 1,715 s each on 32 vCPUs (AMD EPYC, Intel Xeon).", "def2-TZVPD single points in PySCF, in four functionals in SMD water, and in ωB97M-V also in C-PCM and a vacuum, 14 runs (36 atoms): 967 to 1,620 s each on 8 vCPUs (AMD EPYC, Intel Xeon).", "relaxation of the lowest candidates by B3LYP-D4 in C-PCM water, in PySCF, 2 runs (24 atoms): 136 to 383 s each on 8 vCPUs (AMD EPYC, Intel Xeon).", "vibrations by B3LYP-D4 in C-PCM water, in PySCF, 2 runs (24 atoms): 477 to 552 s each on 16 vCPUs (AMD EPYC).", "def2-TZVPD single points in PySCF, in four functionals in SMD water, and in ωB97M-V also in C-PCM and a vacuum, 7 runs (2 to 24 atoms): 11 to 845 s each on 4 vCPUs (AMD EPYC, Intel Xeon).", "relaxation of the lowest candidates by B3LYP-D4 in C-PCM water, in PySCF, 7 runs (2 to 14 atoms): 12 to 194 s each on 4 vCPUs (AMD EPYC, Intel Xeon).", "vibrations by B3LYP-D4 in C-PCM water, in PySCF, 6 runs (2 to 14 atoms): 7 to 267 s each on 4 vCPUs (AMD EPYC, Intel Xeon).", "search by a learned potential (OrbMol-v2) plus a model of solvation (2 atoms): 11 s on 4 vCPUs (AMD EPYC)."]}